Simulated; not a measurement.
{"material": "C2/m CuAl(11-2) on Pm-3m YbHg(110)", "family": "joints between two conductors", "design": {"substrate": "YbHg", "film": "CuAl", "fit": 1}, "method": "One abrupt interface between two stoichiometric slabs in vacuum, at 0 K, with the film strained to the substrate. Indices are on the axes of each space group's standard setting. Each crystal was relaxed beforehand in r²SCAN+rVV10 in VASP. The learned potential PET-MAD ranked its faces and endings, and with D3 chose the arrangement, and but for magnetic metals and some other magnets set the film's thinning and inner displacements and each slab's far face, which DFT holds as they are. r²SCAN+rVV10 in our DFT code (PAW, 480 eV, dipole correction) relaxed up to 6 Å on each side of the interface, and the same atoms of each slab alone, for up to three pairs of endings. The values are those of the pair with the highest work of separation less the cost of its two cuts, which is the potential's less what the bare slabs gain in DFT.", "check_against_measurements": {"summary": "The works were compared with published values for 30 pairs. The 6 pairs of solid elements, whose values rest on estimated surface energies, were 0.27 J/m² off (root mean square), but the 24 of a metal on a carbide, nitride or boride, mostly measured as liquid drops and then raised by 28% (the median by which the solid metals' calculated surface energies exceed their liquids' measured surface tensions), were 1.3 J/m² too high on average, and their differences hardly beat predicting none (1.15 against 1.26 J/m²). The work functions of 41 faces, nearly all of elements, were 0.31 eV off, and 0.11 eV too low on average. Works between other compounds, and the distance, are unchecked. About a fifth of the library was added after this comparison: most of its magnets, ordered alloys and semimetals, every crystal of over 24 atoms, and those with Pr, Nd or a noble gas.", "properties": {"work of separation": {"bar": "missed, with an error in a change of 1.18 J/m², against a bar of 0.45 and 1.44 for predicting no change", "least_change_taken_as_resolved": "1.45 J/m²"}, "contact potential": {"bar": "missed, with an error in a change of 0.41 eV, against a bar of 0.30 and 0.82 for predicting no change", "least_change_taken_as_resolved": "0.45 eV"}}}, "warnings": ["Nothing tests how far the two crystals would react in time, or whether this interface could be grown. Other faces, endings or oxygen contents can give very different values."], "substrate": {"formula": "YbHg", "space_group": "Pm-3m", "lattice_lengths_A": [3.637, 3.637, 3.637], "face": "(110)", "cells_in_the_ending": 1, "outer_planes_before_relaxing": "YbHg, YbHg at 2.6 Å", "on_the_relaxed_bare_face": "each element's outermost atom lies at a depth of 0.0 Å for Yb and 0.2 Å for Hg", "bare_work_function_eV": 3.42}, "film": {"formula": "CuAl", "space_group": "C2/m", "lattice_lengths_A": [11.932, 4.062, 6.834], "face": "(11-2)", "cells_in_the_ending": 1, "outer_planes_before_relaxing": "CuAl, CuAl₂ at 0.6 Å, CuAl at 0.9 Å, CuAl at 1.4 Å", "on_the_relaxed_bare_face": "each element's outermost atom lies at a depth of 0.0 Å for Cu and 0.2 Å for Al", "note": "The lattice lengths are the unstrained crystal's, and the bare levels the strained film's.", "bare_work_function_eV": 4.38}, "fit": "1 cell of CuAl(11-2) on 3 of YbHg(110), with [1-10] along [1-11], in 56.1 Å² and 80 atoms; the film is strained by +4.4% and +0.0% in the plane and −1.3% along its normal", "values": {"work_of_separation_J_per_m2": 2.11, "shortest_distance_across_A": 2.67, "contact_potential_eV": 0.97}, "standard_errors": {"work_of_separation_J_per_m2": 0.04, "contact_potential_eV": 0.05, "shortest_distance_across_A": 0.05}, "definitions": {"work_of_separation_J_per_m2": "The energy to part the interface into two relaxed slabs, with the film still strained.", "shortest_distance_across_A": "The shortest distance between an atom of the substrate and one of the film.", "contact_potential_eV": "The film's work function less the substrate's, on the bare faces that join.", "standard_errors": "Rough allowances for tied endings, a field in a slab, charge in r²SCAN's bands or a semimetal's gap on the k-mesh. They aren't statistical, and leave out the method's own error."}, "search": ["the learned potential PET-MAD, with D3's dispersion, relaxed 48 placings of 3 pairs of endings, and has a work of separation of 2.12 J/m² for this one", "YbHg ends, before relaxing and in one cell of its face, in YbHg, YbHg at 2.6 Å", "CuAl ends, before relaxing and in one cell of its face, in CuAl, CuAl₂ at 0.6 Å, CuAl at 0.9 Å, CuAl at 1.4 Å", "the potential has no spin, and was given Ca in place of Yb"], "other_endings": ["in the same DFT with CuAl ending in Cu, CuAl at 0.6 Å, CuAl₂ at 1.1 Å, CuAl at 1.5 Å, which ranks 0.04 J/m² behind: contact potential +0.97 eV and work of separation 2.08 J/m², with a bare work function of 4.39 eV for CuAl and Cu–Hg nearest across (its joined cell's furthest atom, of Cu, moved 0.89 Å; less sure, for a rearranged bare slab)", "in the same DFT with CuAl ending in Cu, Cu at 0.6 Å, CuAl at 1.1 Å, CuAl₂ at 1.7 Å, which ranks 0.08 J/m² behind: contact potential +0.88 eV and work of separation 2.20 J/m², with a bare work function of 4.29 eV for CuAl and Cu–Hg nearest across (its joined cell's furthest atom, of Yb, moved 0.86 Å)", "another pair of endings ties with the first, in this ranking or in the potential's alone, so its values could have come first"], "bonding": "shortest distance across 2.67 Å (Cu–Hg, the film's atom first); contacts within 1.17 times their covalent radii and 0.7 Å of both atoms' shortest: Cu–Hg 5.3 per nm² at 2.67–2.74 Å, Al–Hg 5.3 per nm² at 2.82–2.88 Å, Cu–Yb 8.9 per nm² at 2.89–3.71 Å, Al–Yb 14.3 per nm² at 3.09–3.59 Å", "structure": {"cell_A": [[3.637, 5.144, 0.0], [-7.274, 5.144, 0.0], [0.0, 0.0, 38.4]], "symbols": "Yb Hg Yb Hg Yb Hg Yb Hg Yb Hg Yb Hg Yb Hg Yb Hg Yb Hg Yb Hg Yb Hg Yb Hg Yb Hg Yb Hg Yb Hg Cu Cu Al Al Cu Al Cu Al Al Cu Cu Cu Al Al Cu Al Cu Al Al Cu Cu Cu Al Al Cu Al Cu Al Al Cu Cu Cu Al Al Cu Al Cu Al Al Cu Cu Cu Al Al Cu Al Cu Al Al Cu", "substrate_atoms": 30, "positions_from_the_learned_potential_A": [[-3.64, 5.15, 7.26], [-1.82, 7.72, 7.46], [-3.64, 7.72, 10.07], [-1.82, 5.15, 9.94], [-3.64, 5.14, 12.72], [-1.82, 7.72, 12.72], [-3.66, 7.73, 15.37], [-1.84, 5.18, 15.34], [-3.63, 5.04, 18.09], [-1.97, 7.74, 17.94], [0.0, 0.0, 7.26], [1.82, 2.58, 7.46], [-0.0, 2.57, 10.07], [-5.45, 5.15, 9.94], [0.0, 0.0, 12.72], [-5.46, 7.72, 12.72], [-0.01, 2.6, 15.45], [-5.46, 5.15, 15.37], [0.1, 0.2, 18.09], [-5.29, 7.79, 18.08], [0.0, 5.15, 7.26], [-1.82, 2.58, 7.46], [-0.0, 7.72, 10.07], [1.82, 5.15, 9.94], [-0.0, 5.14, 12.72], [-1.82, 2.57, 12.72], [-3.61, 2.58, 15.45], [1.85, 5.15, 15.34], [0.02, 5.1, 17.99], [-1.76, 2.58, 18.32], [-3.79, 4.58, 31.14], [-1.46, 5.25, 30.93], [0.24, 3.31, 30.64], [-3.42, 6.91, 30.83], [2.59, 3.97, 30.56], [0.82, 5.89, 30.58], [-1.01, 7.61, 30.26], [-6.0, 4.73, 30.32], [-2.27, 3.3, 29.76], [-0.63, 1.18, 29.74], [-5.49, 7.09, 29.27], [-3.19, 8.03, 28.61], [-1.5, 5.93, 28.5], [1.95, 4.34, 28.23], [0.94, 6.73, 28.1], [-4.58, 3.54, 28.04], [-6.47, 5.3, 27.81], [-0.23, 2.55, 27.72], [-4.07, 6.21, 27.31], [-2.36, 4.01, 27.24], [0.02, 4.86, 26.71], [2.38, 5.7, 26.19], [-3.19, 8.68, 26.14], [0.25, 7.18, 25.77], [-4.41, 4.42, 25.65], [-6.31, 6.29, 25.5], [-0.93, 3.01, 25.34], [-1.95, 5.39, 25.22], [1.53, 3.86, 24.87], [-4.08, 6.86, 24.79], [-1.73, 7.72, 24.29], [-2.96, 3.42, 23.76], [-1.3, 1.23, 23.65], [-5.08, 4.88, 23.24], [1.15, 2.1, 23.17], [-0.71, 3.95, 23.05], [-2.62, 5.8, 22.89], [-3.62, 8.18, 22.68], [-0.27, 6.75, 22.46], [1.53, 4.46, 22.39], [0.17, 0.31, 21.75], [-4.79, 6.27, 21.11], [-2.86, 3.97, 21.22], [0.42, 2.66, 20.67], [-0.61, 4.97, 20.82], [-2.49, 6.63, 20.52], [-4.41, 8.68, 20.39], [1.77, 6.0, 20.51], [-5.52, 4.04, 20.46], [-0.23, 7.35, 19.98]], "relaxed_positions_A": [[-3.64, 5.15, 7.26], [-1.82, 7.72, 7.46], [-3.64, 7.72, 10.07], [-1.82, 5.15, 9.94], [-3.64, 5.14, 12.72], [-1.82, 7.72, 12.72], [-3.67, 7.73, 15.3], [-1.83, 5.19, 15.33], [-3.63, 5.07, 18.01], [-1.95, 7.72, 17.82], [0.0, 0.0, 7.26], [1.82, 2.58, 7.46], [-0.0, 2.57, 10.07], [-5.45, 5.15, 9.94], [0.0, 0.0, 12.72], [-5.46, 7.72, 12.72], [-0.01, 2.59, 15.38], [-5.44, 5.14, 15.33], [0.1, 0.18, 17.97], [-5.32, 7.78, 17.95], [0.0, 5.15, 7.26], [-1.82, 2.58, 7.46], [-0.0, 7.72, 10.07], [1.82, 5.15, 9.94], [0.0, 5.14, 12.72], [-1.82, 2.57, 12.72], [-3.61, 2.58, 15.38], [1.84, 5.16, 15.35], [0.01, 5.06, 17.94], [-1.8, 2.56, 18.15], [-3.79, 4.59, 31.12], [-1.46, 5.26, 30.9], [0.23, 3.32, 30.62], [-3.43, 6.92, 30.81], [2.59, 3.98, 30.53], [0.82, 5.9, 30.56], [-1.02, 7.62, 30.24], [-6.01, 4.74, 30.29], [-2.27, 3.31, 29.74], [-0.63, 1.19, 29.71], [-5.49, 7.1, 29.24], [-3.19, 8.04, 28.59], [-1.5, 5.94, 28.47], [1.95, 4.35, 28.21], [0.93, 6.74, 28.07], [-4.58, 3.55, 28.02], [-6.47, 5.31, 27.79], [-0.23, 2.56, 27.69], [-4.07, 6.22, 27.29], [-2.37, 4.02, 27.22], [0.01, 4.87, 26.69], [2.38, 5.71, 26.16], [-3.2, 8.69, 26.12], [0.24, 7.19, 25.74], [-4.42, 4.43, 25.63], [-6.31, 6.3, 25.47], [-0.93, 3.02, 25.31], [-1.96, 5.4, 25.2], [1.54, 3.86, 24.82], [-4.07, 6.86, 24.74], [-1.73, 7.73, 24.24], [-2.98, 3.41, 23.7], [-1.29, 1.21, 23.63], [-5.09, 4.87, 23.2], [1.16, 2.09, 23.1], [-0.73, 3.92, 22.98], [-2.61, 5.81, 22.84], [-3.64, 8.19, 22.63], [-0.23, 6.73, 22.39], [1.51, 4.48, 22.32], [0.16, 0.31, 21.68], [-4.76, 6.25, 21.07], [-2.93, 4.03, 21.13], [0.43, 2.64, 20.54], [-0.63, 4.94, 20.75], [-2.49, 6.65, 20.42], [-4.41, 8.65, 20.3], [1.79, 5.92, 20.34], [-5.54, 4.08, 20.27], [-0.22, 7.34, 19.91]], "largest_force_eV_per_A": 0.024}, "run_times": ["structure search with the learned potential PET-MAD and D3 (80 atoms): 252 s on 16 vCPUs (AMD EPYC).", "r²SCAN+rVV10 relaxation of a slab in our DFT code, 4 runs (30 to 80 atoms): 179 to 657 s each on 16 vCPUs (AMD EPYC).", "r²SCAN+rVV10 single point of a slab in our DFT code, 4 runs (30 to 80 atoms): 238 to 899 s each on 16 vCPUs (AMD EPYC, Intel Xeon).", "r²SCAN+rVV10 relaxation of a slab in our DFT code, 3 runs (50 atoms): 55 to 105 s each on 16 vCPUs (AMD EPYC, Intel Xeon).", "r²SCAN+rVV10 single point of a slab in our DFT code, 3 runs (50 atoms): 40 to 57 s each on 16 vCPUs (AMD EPYC)."]}